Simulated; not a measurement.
{"formula": "CuC10N2H8Cl4", "space_group": "P-1", "property": "band gap", "method": {"name": "HSE06, without phonons or spin–orbit coupling", "program": "dft", "known_error": "In our tests on 44 magnetic insulators of 3d metals, HSE06 missed the measured gap, mostly an edge of absorption, by 0.7 eV on average, and was usually too wide."}, "notes": ["Whether the gap is direct is judged in the zone of the magnetic cell, which is twice as large as the crystal's primitive cell and folds its bands.", "Excitations within a partly filled d shell can absorb light far below this gap.", "The remaining notes are on the crystal's structure and ground state.", "r²SCAN binds monovalent Cu in halides too weakly against divalent Cu and the metal, by 0.3 to 0.5 eV for each Cu atom in our tests against measurement. So it makes the real CuCl, CuBr and CuI unstable, and halides with less Cu too stable.", "r²SCAN+rVV10 can choose the wrong magnetic order, or give one to a crystal that really has none."], "structure": {"cell": {"a": 3.723, "b": 7.632, "c": 11.417, "alpha": 72.32, "beta": 90.36, "gamma": 86.35}, "sites": [["N", "2i", 0.0177, 0.9039, 0.8555], ["H", "2i", 0.022, 0.4975, 0.2069], ["H", "2i", 0.1374, 0.3506, 0.0426], ["H", "2i", 0.1608, 0.1521, 0.7388], ["H", "2i", 0.2971, 0.0292, 0.5651], ["Cu", "1a", 0, 0, 0], ["C", "2i", 0.0266, 0.6461, 0.7775], ["C", "2i", 0.0376, 0.273, 0.1307], ["C", "2i", 0.1268, 0.0092, 0.7469], ["C", "2i", 0.1578, 0.7544, 0.6678], ["C", "2i", 0.2027, 0.9396, 0.6503], ["Cl", "2i", 0.2682, 0.6575, 0.5531], ["Cl", "2i", 0.4133, 0.7661, 0.1023]], "relaxed_in": "r²SCAN+rVV10", "starting_structure": "a measured one from the Crystallography Open Database"}, "values": {"band_gap_eV": 3.47, "gap_type": "direct", "least_direct_gap_eV": 3.47, "sizes_of_the_largest_moments_within_atomic_spheres_μB": {"Cu": 0.69}}, "ground_state": {"method": "r²SCAN+rVV10", "program": "dft", "energy_above_hull_meV_per_atom": 285, "band_gap_eV": 1.58, "magnetic_order": "antiferromagnetic"}, "notes_on_the_results": {"notes": ["The remaining notes are on the crystal's structure and ground state.", "Its volume ends 6% smaller than in the measured structure from which it began. The calculation leaves out thermal and zero-point expansion."]}, "run_times": {"this_property": ["HSE06 single point with band energies (50 atoms, 12 k-points, bands at 7 k-points, spin-polarised): 60 s on 32 vCPUs (AMD EPYC)."]}}